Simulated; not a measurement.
{"formula": "ZnNiGeO4", "space_group": "P4_122", "property": "relaxed structure and formation energy", "method": {"name": "r²SCAN+U (U = 2.4 eV on Ni)", "program": "dft", "known_error": "On oxides and halides with a U in our tests, it missed measured formation enthalpies by 0.03 eV per atom and volumes by 1% on average. Its competing phases and elements may have used any of our builds. Put on one zero, their energies agreed within 0.13 meV per atom in nine of ten, but about one magnetic run in fifty ended in another state."}, "notes": ["A learned potential took the relaxation's first steps, and DFT finished it. No distortion of lower symmetry was looked for, except any that an order of spins or orbitals brings, so the crystal may be unstable against one.", "The hull is built from a list of measured and predicted phases of these elements, in the same method. Most of those were relaxed by a learned potential and then loosely by DFT, which in a few left the potential's cell as it was.", "The energies of the metals with a U, and of O₂, F₂ and Cl₂, each have a shift that is fitted to measured formation enthalpies.", "A label such as O1 counts that element's sites, in the structure's order.", "The formation energy is relative to hcp Zn, Ni's fitted energy, diamond Ge and O₂'s fitted energy.", "Its gap is called direct or indirect in the zone of the magnetic cell, which is twice as large as the crystal's primitive cell and folds its bands.", "In our tests on oxides of divalent Mn or Ni, the gap in r²SCAN with a U was mostly too narrow, by up to 1.8 eV.", "r²SCAN+U can choose the wrong magnetic order, or give one to a crystal that really has none."], "values": {"formation_energy_eV_per_atom": -1.691, "energy_above_hull_meV_per_atom": 48, "band_gap_eV": 2.51, "gap_is_direct": true, "least_direct_gap_eV": 2.51, "density_g_per_cm3": 6.09, "volume_Å3_per_atom": 10.15, "magnetic_order": "antiferromagnetic", "kind_of_order_is_decided_in_this_method": true, "net_moment_μB_per_formula_unit": 0.0, "dimensions_of_bonding": 3, "is_polar": false, "nearest_neighbours_Å": {"Ge–O": 1.78, "Ni–O": 2.06, "Zn–O": 2.09}, "neighbours": {"Zn": "6 O at 2.09 Å [ZnO₆ octahedron]", "Ni": "6 O (4 at 2.06 and 2 at 2.07 Å) [NiO₆ octahedron]", "Ge": "4 O at 1.78 Å [GeO₄ tetrahedron]", "O1": "1 Ge at 1.78 Å, 1 Ni at 2.07 Å and 2 Zn at 2.09 Å", "O2": "1 Ge at 1.78 Å, 2 Ni at 2.06 Å and 1 Zn at 2.09 Å"}, "shortest_distances_of_other_pairs_Å": {"Ni–Ni": 2.92, "Zn–Ni": 2.93, "Zn–Zn": 2.93, "Ni–Ge": 3.42, "Zn–Ge": 3.43, "Ge–Ge": 3.57}, "lowest_mixture_of_other_formulas": [{"formula": "Ni2GeO4", "space_group": "Fd-3m", "share_of_atoms": 0.5, "formation_energy_eV_per_atom": -1.587, "structure_is_from": "the Materials Project"}, {"formula": "Zn2GeO4", "space_group": "P4_122", "share_of_atoms": 0.5, "formation_energy_eV_per_atom": -1.838, "structure_is_from": "Alexandria"}], "energy_above_that_mixture_meV_per_atom": 21}, "structure": {"cell": {"a": 5.858, "c": 8.282}, "sites": [["Zn", "4a", 0, 0.2508, 0], ["Ni", "4b", 0.5, 0.2507, 0], ["Ge", "4c", 0.2515, 0.2515, 0.375], ["O", "8d", -0.0016, 0.2524, 0.7474], ["O", "8d", 0.2526, 0.4983, 0.5007]], "relaxed_in": "r²SCAN+U (U = 2.4 eV on Ni)", "before_relaxation": {"source": "a calculated one from the Open Quantum Materials Database", "space_group": "P4_122", "cell": {"a": 5.857, "c": 8.258}, "sites": [["Zn", "4a", 0, 0.2517, 0], ["Ni", "4b", 0.5, 0.2517, 0], ["Ge", "4c", 0.2522, 0.2522, 0.375], ["O", "8d", 0.0006, 0.2546, 0.7463], ["O", "8d", 0.2548, 0.4993, 0.5022]]}}, "notes_on_the_results": {"notes": ["Through its 6 O, Zn shares edges with 2 Zn and 4 Ni, and corners with 6 Ge. Through its 6 O, Ni shares edges with 4 Zn and 2 Ni, and corners with 6 Ge. Through its 4 O, Ge shares corners with 6 Zn and 6 Ni.", "The crystal lies 48 meV per atom above another structure of this formula, one from OQMD in space group P4_122 too but with its atoms arranged differently. That structure has a formation energy of −1.739 eV per atom and 10.2 Å³ per atom, and is listed with 28 atoms in its primitive cell. On its own mesh of k-points, that structure's gap is 2.3 eV in r²SCAN+U (a full calculation may find another magnetic order, and a gap that differs by about 1 eV).", "The Zn₂GeO₄ in the mixture lies 8 meV per atom below a measured form, which is in space group R-3 (COD 9014631).", "Occupations of the d shells' natural orbitals, out of 1 for each spin, with U = 2.4 eV on Ni: Ni, majority 1.00 × 3, 0.99 × 2 and minority 1.00 × 2, 0.99, 0.14 × 2."]}, "run_times": {"relaxation_and_ground_state": ["The learned potential PET-OMat, first guess at the structure, which DFT may not use (28 atoms): 13 s on 4 vCPUs (AMD EPYC).", "r²SCAN+U single point, 5 runs (28 atoms): from 21 s (32 k-points, spin-polarised, light settings) to 51 s (36 k-points, spin-polarised, light settings) on 4 vCPUs, summing to 2.7 min.", "r²SCAN+U single point, 8 runs (spin-polarised): from 7 s (56 atoms, 16 k-points, light settings) to 53 s (56 atoms, 96 k-points) on 16 vCPUs, summing to 2.8 min.", "r²SCAN+U relaxation (28 atoms, 36 k-points, spin-polarised, 5 steps): 18 s on 16 vCPUs (AMD EPYC).", "r²SCAN+U single point with band energies, 2 runs (56 atoms, 96 k-points, spin-polarised): 69 s (bands at 5 k-points) and 2.3 min (bands at 52 k-points) on 16 vCPUs.", "Together these used 1.9 vCPU-hours."]}}